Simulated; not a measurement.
{"formula": "Rb3K3FeBr8", "space_group": "C2/m", "property": "magnetic ground state among collinear orders", "method": {"name": "r²SCAN+U+rVV10 (U = 2.5 eV on Fe)", "program": "dft", "known_error": "On oxides and halides with a U in our tests, it told rightly whether a magnet has a net moment or is an antiferromagnet in 158 of 184, missed measured ordered moments by 0.3 μB on average, and gave an order to 10 of 11 that really have none. Its competing phases and elements may have used any of our builds. Put on one zero, their energies agreed within 0.13 meV per atom in nine of ten, but about one magnetic run in fifty ended in another state."}, "notes": ["The moments are spins alone, and a site's is that within a sphere whose radius is about 0.4 of its atom's shortest bond.", "In our tests on five chlorides and bromides, the gap in r²SCAN with a U was up to 1.5 eV too narrow.", "With a U, an order of the d orbitals can distort a crystal far more than it really does."], "caution": "Some of these results are doubtful; see the notes after them.", "structure": {"cell": {"a": 15.93, "b": 9.209, "c": 9.401, "beta": 124.27}, "sites": [["Rb", "2a", 0, 0, 0], ["Rb", "4e", 0.25, 0.25, 0], ["K", "2d", 0, 0.5, 0.5], ["K", "4f", 0.25, 0.25, 0.5], ["Fe", "2c", 0, 0, 0.5], ["Br", "4i", 0.2074, 0, 0.7004], ["Br", "4i", 0.2547, 0, 0.2639], ["Br", "8j", 0.0034, 0.2083, 0.3026]], "relaxed_in": "r²SCAN+U+rVV10 (U = 2.5 eV on Fe)", "starting_structure": "a calculated one from the Alexandria database"}, "values": {"magnetic_order": "ferromagnetic", "kind_of_order_is_decided_in_this_method": false, "net_moment_μB_per_formula_unit": 4.0, "magnetisation_T": 0.082, "site_moments_μB": {"Fe": 3.69}, "list_of_orders": [{"order": "spins opposed in half of the Fe–Fe pairs at 9.20 Å and all at 9.40 Å", "energy_meV_per_magnetic_atom": -0.1}, {"order": "spins opposed in all of the Fe–Fe pairs at 9.20 Å and none at 9.40 Å", "energy_meV_per_magnetic_atom": -0.1}, {"order": "spins opposed in half of the Fe–Fe pairs at 9.20 Å and none at 9.40 Å", "energy_meV_per_magnetic_atom": -0.1}, {"order": "spins opposed in all of the Fe–Fe pairs at 9.20 Å and all at 9.40 Å", "energy_meV_per_magnetic_atom": -0.1}, {"order": "parallel spins", "energy_meV_per_magnetic_atom": 0}]}, "ground_state": {"method": "r²SCAN+U+rVV10", "program": "dft", "energy_above_hull_meV_per_atom": 39}, "notes_on_the_results": {"notes": ["By their coarse meshes of k-points, the list's energies can be several meV off.", "The crystal's structure is within 0.1 Å of space group R-3m.", "The crystal's relaxation began in space group R-3m with 15 atoms in the primitive cell, and didn't keep that symmetry.", "The magnetic order is undecided, since the lowest states are too close to rank with confidence. One of them has opposed spins and no net moment, and the values are for another. The spins lie 9.2 Å or more apart and hardly couple, so they would be paramagnetic at all but the lowest temperatures.", "No state is clearly lower than this one, of those found from seven collinear starts. The list's distances and energies, per Fe, are from rougher runs with fewer k-points, on the structure relaxed from parallel spins. With the full k-points, and relaxed only where that promised a gain, the best other state lies 0.1 meV per Fe lower. That is so slight that parallel spins are shown by convention. In the rougher runs, an opposed order at −0.1 meV per Fe has a gap in r²SCAN+U+rVV10 that is 0.05 eV wider than parallel spins'. The list leaves out further states, from −0.1 up.", "The electrons with a U may settle in several states, and this is the lowest that a search found in this cell. The orbitals with a U have less symmetry than the starting structure, and the atoms were free to follow. A run that starts from free atoms' orbitals, with high parallel spins, ends instead in another insulating state. That lies 2 meV per atom above the lowest state that a search of the orbitals finds, with both on a starting guess that a learned potential had relaxed and DFT hadn't."]}}